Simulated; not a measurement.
{"formula": "ZnWO4", "space_group": "P2/c", "property": "surface energy and band edges", "of": {"face": "(1 1 0)", "termination": "O, with O at 1.12 Å beneath it as cut"}, "method": {"name": "r²SCAN on a slab, with HSE06 for the band edges that are marked so", "program": "dft", "known_error": "In our tests on ten faces, ionisation energies were on average 0.4 eV off in HSE06 and 0.8 in r²SCAN, and up to 1.1 and 1.7 too low (MgO), and seven faces' affinities 0.3 and 0.4 eV off on average, and up to 0.9 and 1.2; the surface energy is untested."}, "notes": ["The band edges are the crystal's own, and leave out the face's states in the gap.", "The cut isn't flat, but goes round some atoms.", "The cut breaks 16.5 Zn–O (2.03 to 2.21 Å) bonds per nm², for the two new faces together.", "The slab is bare and stoichiometric. A learned potential (PET-OMat) chose its cut and starting positions, from which r²SCAN relaxed it, with its middle held. A reconstruction may have been missed.", "The values leave out spin–orbit coupling.", "The remaining notes are on the crystal's structure and ground state.", "In a wide-gap oxide of Ti, V, Nb, Ta, Mo or W, the gap in r²SCAN is typically 0 to 15% below the measured edge of absorption, by our tests."], "caution": "The crystal's structure or ground state is in some doubt; see the notes after the results.", "values": {"surface_energy_J_per_m2": 0.8, "ionisation_energy_eV": 8.75, "electron_affinity_eV": 5.46, "ionisation_energy_hse06_eV": 9.6, "electron_affinity_hse06_eV": 5.19, "gap_at_face_eV": 3.03, "filled_surface_states_above_valence_top_eV": 0.26, "tensile_surface_stress_averaged_over_directions_N_per_m": 2.0, "outer_atoms_move_out_from_slab_middle_A": {"O": 0.14}}, "structure": {"cell": {"a": 4.675, "b": 5.725, "c": 4.912, "beta": 90.57}, "sites": [["Zn", "2e", 0, 0.1797, 0.25], ["W", "2f", 0.5, 0.683, 0.25], ["O", "4g", 0.2438, 0.124, 0.5969], ["O", "4g", 0.2832, 0.394, 0.0635]], "relaxed_in": "r²SCAN", "starting_structure": "a measured one from the Crystallography Open Database", "slab": {"atoms": 60, "thickness_A": 18.1, "surface_cell": {"a": 4.91, "b": 7.39, "gamma": 89.6}}}, "ground_state": {"method": "r²SCAN", "program": "dft", "energy_above_hull_meV_per_atom": 0, "magnetic_order": "none"}, "notes_on_the_results": {"notes": ["The remaining notes are on the crystal's structure and ground state.", "Learned potentials relaxed some other structures of this formula and put them higher, and DFT didn't calculate them, so one may still be lower."]}, "run_times": {"this_property": ["The learned potential PET-OMat, first guess at the structure, which DFT may not use (12 atoms): 7 s on 4 vCPUs (AMD EPYC).", "The learned potential PET-OMat, screening and relaxations of candidate slabs, 3 runs (at most 128 atoms): from 73 s (1 face) to 5.0 min (14 faces) on 16 vCPUs (Intel Xeon), summing to 8.1 min.", "r²SCAN relaxation in a fixed cell, 6 runs (cell with vacuum): from 23 s (24 atoms, 16 k-points, 6 steps) to 3.1 min (36 atoms, 12 k-points, 10 steps) on 16 vCPUs, summing to 11 min.", "r²SCAN single point, 7 runs: from 4 s (12 atoms, 5×5×5 k-mesh) to 16 s (24 atoms, 25 k-points, cell with vacuum) on 4 vCPUs (AMD EPYC), summing to 66 s.", "r²SCAN single point, 5 runs (cell with vacuum): from 12 s (36 atoms, 15 k-points) to 43 s (60 atoms, 15 k-points) on 16 vCPUs, summing to 2.2 min.", "r²SCAN single point with band energies, 3 runs (cell with vacuum): from 30 s (36 atoms, 25 k-points, bands at 38 k-points) to 2.4 min (60 atoms, 15 k-points, bands at 29 k-points) on 16 vCPUs, summing to 4.7 min.", "r²SCAN single point with band energies, 2 runs (12 atoms, bands at 1 k-point): 3 s (48 k-points) and 3 s (54 k-points) on 4 vCPUs (AMD EPYC).", "HSE06 single point with band energies (12 atoms, 48 k-points, bands at 5 k-points): 79 s on 16 vCPUs (Intel Xeon).", "HSE06 single point, 3 runs (cell with vacuum): from 86 s (24 atoms, 9 k-points) to 5.7 min (36 atoms, 6 k-points) on 16 vCPUs, summing to 12 min.", "Together these used 11 vCPU-hours.", "These runs were for 3 cuts of its faces together."]}}